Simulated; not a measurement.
{"formula": "BaSrNi4V4O16", "space_group": "I-4c2", "property": "electric field gradients and quadrupole couplings", "method": {"name": "r²SCAN+U (U = 2.4 eV on Ni and 1 eV on V)", "program": "our DFT code", "known_error": "In our tests on 74 crystals, none a known magnet or with a U, 83 quadrupole couplings lay typically 10% from the measured ones, but small ones can be far off, and in four salts with nearly degenerate d orbitals Fe's Mössbauer splittings were mostly 1.6 to 3 times too large."}, "notes": ["The gradients are for atoms at rest. Vzz is the tensor's principal value of largest size. A coupling is the size of eQVzz/h, for the isotope's tabulated quadrupole moment Q (Stone, IAEA, INDC(NDS)-0833, 2021). A site's number counts its element's sites in the structure's order.", "The gradients are those of the magnetic state, whose order, uneven filling of the orbitals or slight distortion can give a site a gradient or an asymmetry that the structure's symmetry forbids. Where it makes a site's atoms differ, the largest is given. An NQR line leaves out the hyperfine field of that order, which would split it.", "The remaining notes are on the crystal's structure and ground state.", "In our tests on oxides of divalent Mn or Ni, the gap in r²SCAN with a U was mostly too narrow, by up to 1.8 eV.", "r²SCAN+U can choose the wrong magnetic order, or give one to a crystal that really has none."], "caution": "Some of these results are doubtful; see the notes after them.", "structure": {"cell": {"a": 12.274, "c": 8.327}, "sites": [["Ba", "4b", 0, 0, 0], ["Sr", "4c", 0, 0.5, 0.25], ["Ni", "8e", 0.169, 0.169, 0.25], ["Ni", "8h", 0.168, 0.668, 0], ["V", "16i", 0.0798, 0.2524, 0.8744], ["O", "16i", 0.0023, 0.342, 0.472], ["O", "16i", 0.0029, 0.1645, 0.2748], ["O", "16i", 0.1592, 0.327, 0.7415], ["O", "16i", 0.1591, 0.1766, 0.0068]], "relaxed_in": "r²SCAN+U (U = 2.4 eV on Ni and 1 eV on V)", "starting_structure": "a calculated one from the Materials Project"}, "values": {"sites": {"Ba": {"Vzz_1e21_V_per_m2": -0.71, "asymmetry": 0.0, "isotope": "137Ba", "quadrupole_coupling_size_MHz": 4.03, "highest_NQR_line_MHz": 2.01}, "Sr": {"Vzz_1e21_V_per_m2": -1.79, "asymmetry": 0.0, "isotope": "87Sr", "quadrupole_coupling_size_MHz": 13.2, "highest_NQR_line_MHz": 2.2}, "Ni1": {"Vzz_1e21_V_per_m2": -2.02, "asymmetry": 0.03, "isotope": "61Ni", "quadrupole_coupling_size_MHz": 7.92, "highest_NQR_line_MHz": 3.96}, "Ni2": {"Vzz_1e21_V_per_m2": -2.88, "asymmetry": 0.04, "isotope": "61Ni", "quadrupole_coupling_size_MHz": 11.3, "highest_NQR_line_MHz": 5.64}, "V": {"Vzz_1e21_V_per_m2": 1.08, "asymmetry": 0.99, "isotope": "51V", "quadrupole_coupling_size_MHz": 1.36, "highest_NQR_line_MHz": 0.261}, "O1": {"Vzz_1e21_V_per_m2": 2.75, "asymmetry": 0.02, "isotope": "17O", "quadrupole_coupling_size_MHz": 1.7, "highest_NQR_line_MHz": 0.511}, "O2": {"Vzz_1e21_V_per_m2": 2.98, "asymmetry": 0.08, "isotope": "17O", "quadrupole_coupling_size_MHz": 1.84, "highest_NQR_line_MHz": 0.552}, "O3": {"Vzz_1e21_V_per_m2": 3.53, "asymmetry": 0.93, "isotope": "17O", "quadrupole_coupling_size_MHz": 2.18, "highest_NQR_line_MHz": 0.584}, "O4": {"Vzz_1e21_V_per_m2": 3.65, "asymmetry": 0.86, "isotope": "17O", "quadrupole_coupling_size_MHz": 2.26, "highest_NQR_line_MHz": 0.612}}}, "ground_state": {"method": "r²SCAN+U", "program": "our DFT code", "energy_above_hull_meV_per_atom": 0, "magnetic_order": "antiferromagnetic"}, "notes_on_the_results": {"notes": ["By Löwdin's projections, V's d orbitals hold 3.25 electrons, and dxy + dx²−y² − (dxz + dyz)/2 − dz² is −0.01, with z along the axis of Vzz. These counts move charge from anions to cations, so they compare only between sites with like neighbours, and to about 0.03 electron. A positive imbalance makes Vzz more positive, but uneven p orbitals, which aren't counted, often outweigh it.", "The gradient at Ni1 and Ni2 is less sure than the known error says. In our repeats of gradients over 0.3 × 10²¹ V/m² that passed our other checks, our DFT code's and VASP's sizes differed by over a quarter at 17 of 48 sites of Ni and 12 of 44 of Ir, against 4% of all others.", "Where the asymmetry is near 1, Vzz's sign and axis say little."]}, "run_times": {"this_property": ["Our DFT code, r²SCAN+U single point with electric field gradients (52 atoms, 81 k-points, spin-polarised): 5.0 min on 16 vCPUs (Intel Xeon).", "Our DFT code, r²SCAN+U single point (52 atoms, 81 k-points, spin-polarised): 8.4 min on 16 vCPUs (Intel Xeon).", "Together these used 3.6 vCPU-hours."]}}